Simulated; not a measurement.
{"material": "Pm-3m PrHg(111) on P6₃/mmc Ti₂AlC(0001)", "family": "joints between two conductors", "design": {"substrate": "Ti2AlC", "film": "PrHg", "fit": 1}, "method": "One abrupt interface between two stoichiometric slabs in vacuum, at 0 K, with the film strained to the substrate. Indices are on the axes of each space group's standard setting. Each crystal was relaxed beforehand in r²SCAN+rVV10 in VASP. The learned potential PET-MAD ranked its faces and endings, and with D3 chose the arrangement, and but for magnetic metals and some other magnets set the film's thinning and inner displacements and each slab's far face, which DFT holds as they are. r²SCAN+rVV10 in our DFT code (PAW, 480 eV, dipole correction) relaxed up to 6 Å on each side of the interface, and the same atoms of each slab alone, for up to three pairs of endings. The values are those of the pair with the highest work of separation less the cost of its two cuts, which is the potential's less what the bare slabs gain in DFT.", "check_against_measurements": {"summary": "The works were compared with published values for 30 pairs. The 6 pairs of solid elements, whose values rest on estimated surface energies, were 0.27 J/m² off (root mean square), but the 24 of a metal on a carbide, nitride or boride, mostly measured as liquid drops and then raised by 28% (the median by which the solid metals' calculated surface energies exceed their liquids' measured surface tensions), were 1.3 J/m² too high on average, and their differences hardly beat predicting none (1.15 against 1.26 J/m²). The work functions of 41 faces, nearly all of elements, were 0.31 eV off, and 0.11 eV too low on average. Works between other compounds, and the distance, are unchecked. About a fifth of the library was added after this comparison: most of its magnets, ordered alloys and semimetals, every crystal of over 24 atoms, and those with Pr, Nd or a noble gas.", "properties": {"work of separation": {"bar": "missed, with an error in a change of 1.18 J/m², against a bar of 0.45 and 1.44 for predicting no change", "least_change_taken_as_resolved": "1.45 J/m²"}, "contact potential": {"bar": "missed, with an error in a change of 0.41 eV, against a bar of 0.30 and 0.82 for predicting no change", "least_change_taken_as_resolved": "0.45 eV"}}}, "warnings": ["The 4f electrons of Pr are held in the core, as for a trivalent atom, by pslibrary's PAW files with an added f projector that was set by agreement with VASP.", "Nothing tests how far the two crystals would react in time, or whether this interface could be grown. Other faces, endings or oxygen contents can give very different values."], "substrate": {"formula": "Ti2AlC", "space_group": "P6_3/mmc", "lattice_lengths_A": [3.052, 3.052, 13.682], "face": "(0001)", "cells_in_the_ending": 1, "outer_planes_before_relaxing": "Ti, C at 1.1 Å, Ti at 2.3 Å", "on_the_relaxed_bare_face": "each element's outermost atom lies at a depth of 0.0 Å for Ti, 1.1 Å for C and 4.6 Å for Al", "bare_work_function_eV": 4.82}, "film": {"formula": "PrHg", "space_group": "Pm-3m", "lattice_lengths_A": [3.825, 3.825, 3.825], "face": "(111)", "cells_in_the_ending": 1, "outer_planes_before_relaxing": "Hg, Pr at 1.1 Å, Hg at 2.2 Å", "on_the_relaxed_bare_face": "each element's outermost atom lies at a depth of 0.0 Å for Hg and 0.8 Å for Pr", "note": "The lattice lengths are the unstrained crystal's, and the bare levels the strained film's.", "bare_work_function_eV": 3.82}, "fit": "1 cell of PrHg(111) on 3 of Ti₂AlC(0001), with [1-10] along [1-100], in 24.2 Å² and 36 atoms; the film is strained by −2.3% and −2.3% in the plane and +2.5% along its normal", "values": {"work_of_separation_J_per_m2": 2.76, "shortest_distance_across_A": 2.89, "contact_potential_eV": -0.99}, "standard_errors": {}, "definitions": {"work_of_separation_J_per_m2": "The energy to part the interface into two relaxed slabs, with the film still strained.", "shortest_distance_across_A": "The shortest distance between an atom of the substrate and one of the film.", "contact_potential_eV": "The film's work function less the substrate's, on the bare faces that join."}, "search": ["the learned potential PET-MAD, with D3's dispersion, relaxed 32 placings of 4 pairs of endings, and has a work of separation of 2.84 J/m² for this one", "Ti₂AlC ends, before relaxing and in one cell of its face, in Ti, C at 1.1 Å, Ti at 2.3 Å", "PrHg ends, before relaxing and in one cell of its face, in Hg, Pr at 1.1 Å, Hg at 2.2 Å", "the potential has no spin, and was given La in place of Pr"], "other_endings": ["in the same DFT with PrHg ending in Pr, Hg at 1.1 Å, Pr at 2.2 Å, which ranks 0.30 J/m² behind: contact potential −2.24 eV and work of separation 2.45 J/m², with a bare work function of 2.58 eV for PrHg and Hg–Ti nearest across (its joined cell's furthest atom, of Pr, moved 0.77 Å)", "in the same DFT with Ti₂AlC ending in Al, Ti at 2.3 Å and PrHg ending in Pr, Hg at 1.1 Å, Pr at 2.2 Å, which ranks 0.77 J/m² behind: contact potential −1.69 eV and work of separation 2.01 J/m², with a bare work function of 4.27 eV for Ti₂AlC, a bare work function of 2.58 eV for PrHg and Hg–Al nearest across (its joined cell's furthest atom, of Al, moved 0.85 Å)"], "bonding": "shortest distance across 2.89 Å (Hg–Ti, the film's atom first); contacts within 1.17 times their covalent radii and 0.7 Å of both atoms' shortest: Hg–Ti 12.4 per nm² at 2.89–2.90 Å, Pr–Ti 12.4 per nm² at 3.53–3.54 Å", "structure": {"cell_A": [[0.0, 5.286, 0.0], [-4.578, -2.643, 0.0], [0.0, 0.0, 40.32]], "symbols": "Al Ti C Ti Al Ti C Ti Al Ti C Ti Al Ti C Ti Al Ti C Ti Al Ti C Ti Pr Hg Pr Hg Pr Hg Pr Hg Pr Hg Pr Hg", "substrate_atoms": 24, "positions_from_the_learned_potential_A": [[-3.05, 1.76, 7.11], [-1.52, 0.88, 9.35], [-3.05, -0.0, 10.51], [-3.05, 1.76, 11.66], [-1.53, 0.88, 13.9], [-3.05, 1.76, 16.15], [-3.04, -0.01, 17.3], [-1.53, 0.88, 18.44], [-4.57, -0.88, 7.11], [-3.05, 3.52, 9.35], [-4.58, 2.64, 10.51], [-4.58, -0.88, 11.66], [-3.05, -1.76, 13.9], [-4.58, -0.89, 16.16], [-0.0, 5.28, 17.3], [-3.05, 3.51, 18.44], [-1.52, 4.4, 7.11], [-4.58, 0.88, 9.35], [-1.52, 2.64, 10.51], [-1.52, 4.4, 11.66], [0.0, 3.52, 13.9], [-1.52, 4.4, 16.15], [-1.53, 2.64, 17.3], [-4.57, 0.88, 18.44], [-4.5, -0.88, 33.21], [-2.98, 1.76, 32.27], [-1.45, 4.41, 30.97], [-4.5, -0.87, 29.88], [-2.97, 1.77, 28.55], [-1.45, 4.41, 27.4], [-4.5, -0.87, 26.27], [-2.98, 1.77, 25.15], [-1.45, 4.41, 24.01], [-4.51, -0.87, 22.66], [-2.99, 1.76, 21.43], [-1.47, 4.4, 20.75]], "relaxed_positions_A": [[-3.05, 1.76, 7.11], [-1.52, 0.88, 9.35], [-3.05, -0.0, 10.51], [-3.05, 1.76, 11.66], [-1.53, 0.88, 13.9], [-3.05, 1.76, 16.16], [-3.04, -0.0, 17.33], [-1.55, 0.88, 18.46], [-4.57, -0.88, 7.11], [-3.05, 3.52, 9.35], [-4.58, 2.64, 10.51], [-4.58, -0.88, 11.66], [-3.05, -1.76, 13.9], [-4.57, -0.88, 16.18], [-0.0, 5.29, 17.33], [-3.03, 3.5, 18.46], [-1.52, 4.4, 7.11], [-4.58, 0.88, 9.35], [-1.52, 2.64, 10.51], [-1.52, 4.4, 11.66], [0.0, 3.52, 13.9], [-1.52, 4.41, 16.17], [-1.52, 2.65, 17.33], [-4.56, 0.91, 18.46], [-4.53, -0.89, 33.11], [-3.01, 1.75, 32.18], [-1.48, 4.4, 30.87], [-4.53, -0.89, 29.79], [-3.01, 1.76, 28.46], [-1.48, 4.4, 27.31], [-4.54, -0.89, 26.18], [-3.01, 1.76, 25.09], [-1.49, 4.41, 24.01], [-4.54, -0.88, 22.64], [-3.03, 1.77, 21.53], [-1.51, 4.41, 20.76]], "largest_force_eV_per_A": 0.021}, "run_times": ["structure search with the learned potential PET-MAD and D3 (36 atoms): 67 s on 16 vCPUs (Intel Xeon).", "r²SCAN+rVV10 relaxation of a slab in our DFT code, 7 runs (12 to 36 atoms): 32 to 183 s each on 16 vCPUs (AMD EPYC, Intel Xeon).", "r²SCAN+rVV10 single point of a slab in our DFT code, 7 runs (12 to 36 atoms): 27 to 155 s each on 16 vCPUs (AMD EPYC, Intel Xeon)."]}